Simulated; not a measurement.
{"material": "ScNi₂Ga on c-BN(001)", "family": "contacts to nitride semiconductors", "design": {"semiconductor": "c-BN", "face": "(001)", "contact": "ScNi2Ga"}, "name": "ScNi₂Ga on c-BN(001)", "semiconductor": "c-BN", "semiconductor_face": "(001)", "contact": "ScNi2Ga", "contact_structure": "relaxed from COD 1523490", "contact_space_group": "Fm-3m", "spin": "none, so any magnetic order is left out", "terminating_element": null, "segregated_element": null, "method": "Periodic cells of alternating semiconductor and contact, each with two interfaces and its own orientation of the contact, which takes the strain. The learned potential PET-MAD chose each cell's endings and arrangement. Our DFT code then relaxed all but the semiconductor's middle in r²SCAN (PAW, 480 eV). A barrier joins r²SCAN's Fermi level to the bulk's HSE06 band edges through the electrostatic potential in that middle, with spin–orbit coupling in the valence edge. It and the interface energy are means of the cell's two interfaces. The interface energy is against the bulk semiconductor and the strained contact, whose strain energy is the learned potential's, at the chemical potentials given, which are in the middle of any range that is left free, and against the pure element for any added atoms. That with no reservoir has each cell at the potentials that favour it least, of those that the two crystals allow. A relaxation has settled once its forces are under 0.12 eV/Å and the next step promises under 0.03 eV, or once they are under 0.35 eV/Å and two steps have gained under 0.03 eV.", "check_against_measurements": {"summary": "This method failed its comparison with measurements on such contacts. Against published electron barriers of 13 contacts on GaN and AlN, it was 1.16 eV off (root mean square), though studies of n-type and p-type layers differ by more than that among themselves. Within one study, the difference between two contacts was 1.00 eV off, which is worse than the 0.42 eV of predicting none. AlGaN₂, BN, most compounds and interface energies are unchecked. That comparison came before the search was made to favour stoichiometric faces, and a rerun of most of its cases was still worse than predicting none. The calculated gaps of GaN and AlN are 3.15 and 5.61 eV, against a measured 3.43 (Liu et al., MRS Proceedings) and 6.02 (Physical Review B 82, 075208, 2010). So these values are this method's, and aren't known to be a real contact's.", "properties": {}}, "notes": ["with one cell, the barrier is that of the arrangement found, and another search could give a different one", "every interface is clean and at 0 K; the search lets the outer 3 to 4 Å of each crystal mix, which for a reactive metal can take up most or all of the contact, as that may be only 11 Å thick", "the search is short and can miss the lowest arrangement, and the barriers have no image lowering or band bending", "the k-mesh is shifted to leave out the zone's centre, so states at a band's very edge aren't sampled; a negative barrier means that the Fermi level lies in the band, and its size is rough", "VASP supplied the band edges' small steps from the k-mesh to the true extrema, and the spin–orbit shift", "in choosing the cells, any more or less N than a stoichiometric face has was priced at whichever end of the semiconductor's range of chemical potentials favours it least"], "caution": "Some of these results are doubtful; see the notes after them.", "electron_barrier_eV": 2.68, "hole_barrier_eV": 3.1, "hse06_band_gap_eV": 5.78, "interface_energy_J_per_m2": 2.86, "interface_energy_with_no_reservoir_J_per_m2": 4.2, "values_are": "means over the cells", "cells_without_a_result": 0, "barrier_standard_error_eV": 0.27, "barrier_standard_error_is": "from the 0.27 eV by which such a contact's cells usually scatter", "chemical_potentials_against_the_elements_eV": {"B": -1.32, "N": -1.32, "Sc": -0.76, "Ni": -0.38, "Ga": -0.76}, "cells": [{"contact_face": "(100)", "contact_strains_percent": [-4.6, -4.6], "area_angstrom2": 32.6, "formula": "B55Ga10N58Ni16Sc10", "electron_barrier_eV": 2.68, "hole_barrier_eV": 3.1, "interface_energy_J_per_m2": 2.86, "k_mesh": [6, 6, 1], "largest_force_eV_per_angstrom": 0.203, "relaxation_settled": true, "thickest_mixed_layer_angstrom": 0.0, "contact_atoms": 36, "contact_atoms_over_3.6_angstrom_from_the_semiconductors": 22, "structure_from_the_learned_potential": {"lattice_angstrom": [[2.555, 5.11, 0.0], [-5.11, 2.555, 0.0], [0.461, 0.123, 36.091]], "species": ["Sc", "Ga", "Ga", "Sc", "Ni", "Ni", "Ni", "Ni", "Ga", "Ga", "Sc", "Sc", "N", "N", "N", "N", "B", "B", "B", "B", "B", "N", "N", "N", "N", "N", "B", "B", "B", "B", "B", "N", "N", "N", "N", "N", "B", "B", "B", "B", "B", "N", "N", "N", "N", "N", "B", "B", "B", "B", "B", "N", "N", "N", "N", "N", "B", "B", "B", "B", "B", "N", "N", "N", "N", "N", "B", "B", "B", "B", "B", "N", "N", "N", "N", "N", "B", "B", "B", "B", "B", "N", "N", "N", "N", "N", "B", "B", "B", "B", "B", "N", "N", "N", "N", "N", "B", "B", "B", "B", "B", "N", "N", "N", "N", "N", "B", "B", "B", "B", "B", "N", "N", "N", "N", "N", "B", "B", "B", "B", "B", "N", "N", "N", "N", "Sc", "Sc", "Ga", "Ga", "Ni", "Ni", "Ni", "Ni", "Sc", "Ga", "Ga", "Sc", "Ni", "Ni", "Ni", "Ni", "Sc", "Ga", "Sc", "Ga", "Ni", "Ni", "Ni", "Ni"], "cartesian_positions_angstrom": [[-2.858, 5.31, -14.911], [-4.134, 2.72, -14.862], [-0.303, 4.001, -14.863], [-1.563, 1.467, -14.822], [0.43, 2.07, -13.323], [-0.979, 5.929, -13.309], [-2.256, 3.422, -13.291], [1.631, 4.682, -13.189], [-2.836, 5.234, -11.801], [0.13, 5.132, -11.411], [-4.187, 2.553, -11.362], [-0.976, 2.449, -11.298], [-2.564, 6.248, -9.996], [-2.538, 1.482, -9.992], [-0.064, 3.84, -9.95], [0.027, 1.247, -9.896], [1.3, 3.795, -9.143], [-1.286, 6.369, -9.146], [-1.3, 1.291, -9.07], [-0.993, 3.863, -8.862], [-4.132, 3.82, -8.849], [1.269, 5.104, -8.155], [-1.276, 5.115, -8.138], [-3.841, 2.548, -8.129], [-3.832, 5.093, -8.132], [-1.286, 2.59, -8.121], [2.523, 5.093, -7.209], [-2.557, 5.102, -7.213], [-2.566, 2.569, -7.209], [0.029, 5.126, -7.209], [-0.002, 2.562, -7.171], [-2.552, 1.285, -6.325], [-2.554, 6.381, -6.324], [-0.005, 1.274, -6.314], [-2.559, 3.835, -6.316], [0.008, 3.845, -6.312], [-1.274, 6.388, -5.41], [-1.28, 3.837, -5.399], [-3.831, 3.827, -5.397], [1.283, 3.826, -5.398], [-1.281, 1.278, -5.398], [-3.832, 2.55, -4.514], [-1.273, 5.115, -4.518], [1.278, 2.549, -4.513], [-1.273, 2.558, -4.513], [1.278, 5.106, -4.514], [0.002, 5.11, -3.604], [-2.552, 2.555, -3.606], [-2.551, 5.109, -3.607], [0.001, 0.0, -3.605], [0.004, 2.556, -3.603], [0.0, 6.387, -2.71], [-2.555, 3.832, -2.71], [-2.555, 6.387, -2.71], [0.0, 1.278, -2.71], [0.0, 3.832, -2.71], [1.278, 3.832, -1.807], [-1.278, 1.278, -1.807], [-1.278, 3.832, -1.807], [-1.278, 6.387, -1.807], [-3.832, 3.832, -1.807], [1.278, 5.11, -0.903], [-1.278, 2.555, -0.903], [-1.278, 5.11, -0.903], [-3.832, 2.555, -0.903], [-3.832, 5.11, -0.903], [-2.555, 5.11, 0.0], [0.0, 0.0, 0.0], [0.0, 2.555, 0.0], [0.0, 5.11, 0.0], [-2.555, 2.555, 0.0], [-2.555, 6.387, 0.903], [0.0, 1.278, 0.903], [0.0, 3.832, 0.903], [0.0, 6.387, 0.903], [-2.555, 3.832, 0.903], [-1.278, 3.832, 1.807], [-1.278, 6.387, 1.807], [-3.832, 3.832, 1.807], [1.278, 3.832, 1.807], [-1.278, 1.278, 1.807], [-1.278, 5.11, 2.71], [-3.832, 2.555, 2.71], [-3.832, 5.11, 2.71], [1.278, 5.11, 2.71], [-1.278, 2.555, 2.71], [0.0, 2.559, 3.601], [0.003, 5.107, 3.6], [-2.554, 2.557, 3.596], [-2.554, 5.107, 3.601], [-0.001, -0.001, 3.601], [-2.557, 3.829, 4.51], [-2.557, 1.278, 4.503], [-2.56, 6.385, 4.508], [-0.009, 3.833, 4.512], [-0.004, 1.281, 4.506], [-1.28, 6.382, 5.386], [-3.835, 3.832, 5.388], [-1.28, 1.282, 5.391], [1.27, 3.829, 5.391], [-1.282, 3.833, 5.401], [-3.833, 2.545, 6.293], [1.266, 5.116, 6.302], [-3.837, 5.106, 6.305], [-1.28, 2.553, 6.311], [-1.286, 5.112, 6.313], [-2.552, 7.664, 7.154], [0.004, 2.56, 7.191], [-2.554, 2.528, 7.189], [-0.021, 5.135, 7.194], [-2.565, 5.108, 7.197], [0.023, 1.281, 8.094], [-2.578, 6.383, 8.113], [-0.008, 3.835, 8.11], [-2.564, 3.828, 8.121], [-0.011, 6.39, 8.129], [1.26, 4.136, 8.826], [-3.817, 3.548, 8.838], [-1.27, 1.294, 9.047], [-1.32, 6.359, 9.122], [-1.305, 3.834, 9.121], [1.239, 5.077, 9.874], [-3.833, 2.617, 9.924], [-1.432, 5.11, 9.969], [-1.082, 2.533, 9.971], [-0.111, 0.97, 11.275], [-0.014, 4.186, 11.34], [-2.543, 2.42, 11.39], [-2.444, 5.384, 11.774], [-0.442, 6.029, 13.168], [0.851, 2.257, 13.268], [-1.749, 3.532, 13.286], [2.052, 4.679, 13.3], [-1.099, 1.562, 14.801], [0.152, 4.129, 14.841], [-3.677, 2.857, 14.835], [-2.369, 5.412, 14.887], [0.794, 2.21, 16.429], [-1.754, 3.469, 16.401], [-0.453, 6.065, 16.414], [2.075, 4.779, 16.42], [0.158, 4.134, 18.029], [-2.391, 5.409, 18.034], [-3.668, 2.85, 18.042], [-1.115, 1.579, 18.032], [2.06, 4.795, 19.645], [-0.453, 6.049, 19.668], [-1.751, 3.485, 19.648], [0.79, 2.212, 19.645]]}, "structure_relaxed_in_r2scan": {"lattice_angstrom": [[2.555, 5.11, 0.0], [-5.11, 2.555, 0.0], [0.409, 0.166, 36.319]], "species": ["Sc", "Ga", "Ga", "Sc", "Ni", "Ni", "Ni", "Ni", "Ga", "Ga", "Sc", "Sc", "N", "N", "N", "N", "B", "B", "B", "B", "B", "N", "N", "N", "N", "N", "B", "B", "B", "B", "B", "N", "N", "N", "N", "N", "B", "B", "B", "B", "B", "N", "N", "N", "N", "N", "B", "B", "B", "B", "B", "N", "N", "N", "N", "N", "B", "B", "B", "B", "B", "N", "N", "N", "N", "N", "B", "B", "B", "B", "B", "N", "N", "N", "N", "N", "B", "B", "B", "B", "B", "N", "N", "N", "N", "N", "B", "B", "B", "B", "B", "N", "N", "N", "N", "N", "B", "B", "B", "B", "B", "N", "N", "N", "N", "N", "B", "B", "B", "B", "B", "N", "N", "N", "N", "N", "B", "B", "B", "B", "B", "N", "N", "N", "N", "Sc", "Sc", "Ga", "Ga", "Ni", "Ni", "Ni", "Ni", "Sc", "Ga", "Ga", "Sc", "Ni", "Ni", "Ni", "Ni", "Sc", "Ga", "Sc", "Ga", "Ni", "Ni", "Ni", "Ni"], "cartesian_positions_angstrom": [[-2.834, 5.321, -15.005], [-4.112, 2.736, -14.686], [-0.273, 4.006, -14.953], [-1.534, 1.471, -14.725], [0.494, 2.211, -13.273], [-0.999, 5.844, -13.283], [-2.167, 3.512, -13.307], [1.597, 4.602, -13.156], [-2.768, 5.09, -11.578], [0.165, 5.137, -11.369], [-4.207, 2.577, -11.334], [-0.999, 2.5, -11.221], [-2.544, 6.277, -9.962], [-2.541, 1.439, -9.968], [-0.036, 3.838, -9.921], [0.002, 1.253, -9.881], [1.309, 3.802, -9.126], [-1.277, 6.373, -9.124], [-1.298, 1.276, -9.062], [-1.036, 3.861, -8.885], [-4.078, 3.832, -8.895], [1.276, 5.103, -8.136], [-1.273, 5.111, -8.129], [-3.83, 2.556, -8.132], [-3.828, 5.095, -8.124], [-1.281, 2.58, -8.116], [2.535, 5.107, -7.227], [-2.551, 5.107, -7.227], [-2.558, 2.57, -7.226], [0.025, 5.115, -7.225], [-0.0, 2.563, -7.193], [-2.552, 1.281, -6.325], [-2.557, 6.39, -6.324], [-0.007, 1.282, -6.31], [-2.556, 3.838, -6.317], [0.007, 3.839, -6.309], [-1.277, 6.385, -5.425], [-1.278, 3.83, -5.413], [-3.831, 3.835, -5.415], [1.28, 3.833, -5.411], [-1.282, 1.28, -5.41], [-3.836, 2.554, -4.522], [-1.28, 5.11, -4.519], [1.279, 2.556, -4.511], [-1.281, 2.556, -4.507], [1.277, 5.111, -4.509], [-0.005, 5.11, -3.613], [-2.562, 2.554, -3.612], [-2.554, 5.11, -3.611], [0.002, -0.0, -3.612], [0.0, 2.555, -3.611], [0.0, 6.387, -2.71], [-2.555, 3.832, -2.71], [-2.555, 6.387, -2.71], [0.0, 1.278, -2.71], [0.0, 3.832, -2.71], [1.278, 3.832, -1.807], [-1.278, 1.278, -1.807], [-1.278, 3.832, -1.807], [-1.278, 6.387, -1.807], [-3.832, 3.832, -1.807], [1.278, 5.11, -0.903], [-1.278, 2.555, -0.903], [-1.278, 5.11, -0.903], [-3.832, 2.555, -0.903], [-3.832, 5.11, -0.903], [-2.555, 5.11, 0.0], [0.0, 0.0, 0.0], [0.0, 2.555, 0.0], [0.0, 5.11, 0.0], [-2.555, 2.555, 0.0], [-2.555, 6.387, 0.903], [0.0, 1.278, 0.903], [0.0, 3.832, 0.903], [0.0, 6.387, 0.903], [-2.555, 3.832, 0.903], [-1.278, 3.832, 1.807], [-1.278, 6.387, 1.807], [-3.832, 3.832, 1.807], [1.278, 3.832, 1.807], [-1.278, 1.278, 1.807], [-1.278, 5.11, 2.71], [-3.832, 2.555, 2.71], [-3.832, 5.11, 2.71], [1.278, 5.11, 2.71], [-1.278, 2.555, 2.71], [-0.001, 2.553, 3.613], [-0.0, 5.111, 3.613], [-2.555, 2.559, 3.613], [-2.555, 5.108, 3.612], [0.0, -0.004, 3.612], [-2.55, 3.834, 4.518], [-2.552, 1.28, 4.512], [-2.557, 6.383, 4.512], [0.003, 3.833, 4.514], [0.0, 1.275, 4.511], [-1.277, 6.386, 5.41], [-3.831, 3.836, 5.412], [-1.275, 1.278, 5.415], [1.278, 3.83, 5.418], [-1.273, 3.83, 5.424], [-3.827, 2.551, 6.306], [1.276, 5.114, 6.316], [-3.831, 5.11, 6.32], [-1.277, 2.551, 6.324], [-1.282, 5.112, 6.321], [-2.548, 7.661, 7.192], [0.009, 2.562, 7.228], [-2.554, 2.527, 7.223], [-0.011, 5.13, 7.226], [-2.561, 5.108, 7.228], [0.023, 1.28, 8.109], [-2.568, 6.384, 8.126], [-0.002, 3.834, 8.134], [-2.553, 3.825, 8.123], [-0.008, 6.388, 8.136], [1.278, 4.068, 8.903], [-3.804, 3.602, 8.887], [-1.279, 1.299, 9.057], [-1.305, 6.358, 9.121], [-1.296, 3.831, 9.118], [1.252, 5.113, 9.879], [-3.826, 2.589, 9.916], [-1.382, 5.1, 9.955], [-1.122, 2.542, 9.967], [-0.046, 1.008, 11.205], [0.016, 4.207, 11.318], [-2.531, 2.381, 11.366], [-2.6, 5.312, 11.538], [-0.538, 6.067, 13.158], [0.949, 2.185, 13.297], [-1.841, 3.578, 13.267], [2.196, 4.609, 13.266], [-1.099, 1.548, 14.687], [0.157, 4.12, 14.678], [-3.676, 2.846, 14.936], [-2.368, 5.397, 15.016], [0.706, 2.295, 16.481], [-1.662, 3.392, 16.42], [-0.349, 6.007, 16.45], [1.959, 4.785, 16.462], [0.132, 4.16, 18.259], [-2.426, 5.428, 18.15], [-3.688, 2.862, 18.041], [-1.129, 1.601, 18.162], [2.109, 4.938, 19.837], [-0.434, 6.179, 19.888], [-1.859, 3.471, 19.84], [0.762, 2.132, 19.84]]}}], "notes_on_the_results": {"notes": ["in cell 1 the two interfaces together hold much more N than the semiconductor's formula gives, as the search could add and remove atoms; a real contact with less N to draw on could have another barrier", "the search could add or remove atoms at the chemical potentials given, as if from a reservoir, and the interface energy includes what that gained; had the two crystals been their only source, with pure elements left over, the same cells would give 4.20 J/m², or less if those elements reacted in turn"]}, "run_times": ["structure search with the learned potential PET-MAD (149 atoms): 888 s on 16 vCPUs (AMD EPYC).", "r²SCAN relaxation in our DFT code (149 atoms): 232 s on 16 vCPUs (AMD EPYC).", "r²SCAN single point in our DFT code (149 atoms): 1,757 s on 16 vCPUs (Intel Xeon)."]}